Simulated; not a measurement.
{"formula": "CoTa2O6", "space_group": "P4_2/mnm", "property": "dielectric response", "method": {"name": "r²SCAN+U (U = 2.3 eV on Co) finite displacements for the vibrations and the Born charges, by forces and Berry phases, and HSE06 perturbation theory for the electronic permittivity, at 0 K, in its magnetic order and averaged over that order's domains", "program": "dft", "known_error": "In our tests of this method on magnetic insulators in which HSE06 gave a value, most of them with a U, the electronic permittivity was typically 5% from the measured one (12 crystals, whose mean errors reached 10%), and the static one typically 7% (15, many measured at room temperature, whose mean errors reached 21%)."}, "notes": ["The indices and the reflectance, at normal incidence, hold well below the gap and above the vibrations, and the polarisability is by Clausius and Mossotti's relation. A single permittivity is a mean over directions, and the single index and the reflectance follow from the mean electronic permittivity. The principal indices are listed lowest first, and the birefringence is their spread.", "Tensors have x along a and y in the plane of a and b, and a Born tensor is that of the atom at its site's listed position, with a row for each direction of the field. An element's sites are numbered in the structure's order.", "The listed frequencies are harmonic, at Γ and transverse, with each degenerate set given once. Stability away from Γ wasn't calculated.", "The values leave out spin–orbit coupling.", "The remaining notes are on the crystal's structure and ground state.", "In our tests on oxides, the gap in r²SCAN with a U missed measured ones by 0.5 eV on average, and was about as often too wide as too narrow.", "r²SCAN+U can choose the wrong magnetic order, or give one to a crystal that really has none."], "caution": "Some of these results are doubtful; see the notes after them.", "structure": {"cell": {"a": 4.749, "c": 9.162}, "sites": [["Co", "2a", 0, 0, 0], ["Ta", "4e", 0, 0, 0.331], ["O", "4f", 0.3114, 0.3114, 0], ["O", "8j", 0.2954, 0.2954, 0.3231]], "relaxed_in": "r²SCAN+U (U = 2.3 eV on Co)", "starting_structure": "a measured one from the Crystallography Open Database"}, "values": {"static_permittivity": 30.6, "electronic_permittivity": 4.81, "ionic_permittivity": 25.8, "refractive_index": 2.19, "principal_refractive_indices": [2.166, 2.166, 2.246], "birefringence": 0.08, "reflectance_below_the_gap": 0.14, "electronic_polarisability_Å3_per_formula_unit": 13.8, "static_permittivity_tensor": [[30.6, 0, 0], [0, 30.6, 0], [0, 0, 30.6]], "electronic_permittivity_tensor": [[4.69, 0, 0], [0, 4.69, 0], [0, 0, 5.05]], "born_charges_e": [{"site": "Co", "mean": 2.37, "tensor": [[2.41, 0.44, 0], [0.44, 2.41, 0], [0, 0, 2.31]]}, {"site": "Ta", "mean": 7.33, "tensor": [[7.07, 0.82, 0], [0.82, 7.07, 0], [0, 0, 7.87]]}, {"site": "O1", "mean": -2.7, "tensor": [[-2.08, -0.83, 0], [-0.83, -2.08, 0], [0, 0, -3.96]]}, {"site": "O2", "mean": -2.91, "tensor": [[-3.1, -1.79, 0.83], [-1.79, -3.1, 0.83], [0.67, 0.67, -2.54]]}], "infrared_active_frequencies_cm-1": [128, 191, 219, 239, 241, 285, 304, 429, 499, 544, 570, 865], "permittivity_that_each_adds": [0.08, 0.54, 13.7, 0.0, 0.61, 7.75, 0.0, 0.17, 1.72, 0.16, 1.05, 0.02], "other_optical_frequencies_cm-1": [32, 124, 132, 178, 200, 209, 216, 229, 238, 243, 315, 395, 403, 419, 426, 445, 466, 523, 574, 627, 641, 676, 677, 693, 888], "highest_polar_longitudinal_frequency_cm-1": 877}, "measured": ["Measured: static permittivity 29 (microwave dielectric measurement).", "Measured: static permittivity 29 (ceramic, at microwave frequency)."], "ground_state": {"method": "r²SCAN+U", "program": "dft", "energy_above_hull_meV_per_atom": 0, "magnetic_order": "antiferromagnetic"}, "notes_on_the_results": {"notes": ["Perturbation theory here doesn't take r²SCAN with spin, so the electronic permittivity is HSE06's, on the same structure. The field's k-mesh was a little too coarse. So HSE06's response is corrected by half of the change that PBEsol+U shows from that mesh to a converged one, since HSE06's electronic permittivity changed by about that share in our tests. Uncorrected, the mean electronic permittivity is 4.79.", "Of the 25.8 that the ions add to the mean permittivity, 13.7 comes from the vibration at 219 cm⁻¹ (kinetic energy 78% O, 11% Co and 11% Ta) and 7.75 from that at 285 cm⁻¹ (77% O and 13% Co). The lowest vibration that adds 0.1 or more is at 191 cm⁻¹ (75% Co and 22% Ta), and adds 0.54. The polar vibrations' mean frequency, weighted by what each adds and taken over inverse squares, is 248 cm⁻¹.", "The lowest optical vibration's kinetic energy is 99% Ta, and the highest one's 99% O.", "The structure's symmetry forbids piezoelectricity.", "For comparison, the crystal was relaxed again and calculated wholly in PBEsol, with a U of 3.32 eV on Co. Its volume there is 0.7% smaller. That gives a mean electronic permittivity of 5.88 and a static one of 32.2, with the lowest vibration at 36 cm⁻¹. That relaxation, and any run in PBEsol with phonons or Berry phases, count in this record's times, but not in its values."]}, "run_times": {"this_property": ["r²SCAN+U finite-difference Γ-point phonons with their ground state (36 atoms, 24 k-points, spin-polarised): 51 min on 16 vCPUs (AMD EPYC).", "r²SCAN+U single point with Berry-phase polarisation, 31 runs (36 atoms, 45 k-points, spin-polarised): 2.0 to 8.2 min each on 16 vCPUs, summing to 2.1 h.", "HSE06 single point (36 atoms, 12 k-points, spin-polarised): 7.4 min on 16 vCPUs (AMD EPYC).", "HSE06 DFPT permittivity and Born charges with their ground state (36 atoms, 12 k-points, spin-polarised): 58 min on 32 vCPUs (AMD EPYC).", "PBEsol+U single point, 2 runs (36 atoms, 24 k-points, spin-polarised): 26 to 38 s each on 4 vCPUs (AMD EPYC).", "PBEsol+U single point, 2 runs (36 atoms, 90 k-points, spin-polarised): 23 to 42 s each on 16 vCPUs.", "PBEsol+U search for the lowest filling of the orbitals (36 atoms, 12 k-points, spin-polarised, light settings): 2.7 min on 4 vCPUs (AMD EPYC).", "PBEsol+U single point with band energies, 6 runs (36 atoms, 90 k-points, spin-polarised): from 26 s (bands at 19 k-points) to 60 s (bands at 55 k-points) on 16 vCPUs, summing to 4.0 min.", "PBEsol+U DFPT permittivity and Born charges with their ground state, 2 runs (36 atoms, spin-polarised): 2.1 min (12 k-points) and 5.3 min (32 k-points, 32-point k-mesh for the field's response in a reduced basis) on 16 vCPUs (AMD EPYC).", "PBEsol+U relaxation (36 atoms, 24 k-points, spin-polarised, 6 steps): 20 s on 16 vCPUs (AMD EPYC).", "PBEsol+U DFPT Γ-point phonons, permittivity and Born charges with their ground state (36 atoms, 32 k-points, 32-point k-mesh for the field's response in a reduced basis, spin-polarised): 57 min on 16 vCPUs (AMD EPYC).", "Together these used 100 vCPU-hours."]}}